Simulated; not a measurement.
{"formula": "EuTiO3", "space_group": "Pm-3m", "property": "a lanthanide's 4f levels, the gap with them, and whether a valence holds", "method": {"name": "r²SCAN+U on the 4f shell, starting from the crystal as relaxed in r²SCAN", "program": "our DFT code", "settings": {"U": 5, "valence": 2}, "run_in": "r²SCAN+U, with Eu²⁺ and U = 5 eV", "in_general": "The crystal is recalculated, unmoved, with U on the 4f electrons, their spins usually parallel, without spin–orbit coupling or multiplets. Gaps are mostly too narrow: at U = 5 eV, EuO gets 0.3 eV in its measured cell, against 0.9 measured (Steeneken, arXiv:1203.6771), and less if relaxed without U. Trivalent ions' 4f levels lie 1.5 to 2.5 eV too low against anions' states, which widens Ce³⁺'s gaps. Our DFT code or VASP gives the states and their weights on the 4f shell, and our own scripts steer the shell to its valence and read the levels from those weights.", "caveats": ["The ground state's runs didn't search the filling of the open d or f shell, so a state of lower energy, perhaps with a gap, may have been missed.", "The U of 5 eV was chosen here among published values, partly by the measured gaps of the lanthanides' sesquioxides, which may have included this crystal.", "With a divalent lanthanide this gap also depends on the program, since VASP's gaps at the same U were 0.3 to 0.7 eV narrower in tests."]}, "notes": ["4f levels: our DFT code calculated the crystal again in r²SCAN+U, with U − J = 5 eV on Eu's 4f electrons, which are in the valence, without spin–orbit coupling and without moving an atom. It started Eu as Eu²⁺, 4f⁷, with all 4f spins parallel."], "values": {"band_gap_with_the_4f_electrons_by_r²SCAN+U_in_eV": 0.55, "position_of_the_highest_filled_4f_level_by_r²SCAN+U_in_eV": 1.6, "position_of_the_lowest_empty_4f_level_by_r²SCAN+U_in_eV": 12.4, "whether_the_4f_shell_keeps_its_valence_in_r²SCAN+U": true}, "structure": {"cell": {"a": 3.899}, "sites": [["Eu", "1a", 0, 0, 0], ["Ti", "1b", 0.5, 0.5, 0.5], ["O", "3c", 0, 0.5, 0.5]], "relaxed_in": "r²SCAN", "starting_structure": "a measured one from the Crystallography Open Database"}, "notes_on_the_results": {"notes": ["The shell keeps that count. Its empty orbitals take 0.02 electrons more, by mixing with the neighbours' states.", "The highest filled 4f level is centred 1.6 eV above the top of the filled states that are less than half 4f, and the lowest empty one 12.4 eV above that top.", "Band gap with the 4f electrons: 0.55 eV, from states that are 88% 4f to states that are 0% 4f. Between the states that are less than half 4f, it is about 2.3 eV.", "The spin moment on Eu is 6.84 μB, and the net spin moment 7.00 μB per formula unit."]}, "run_times": {"this_calculation": ["Our DFT code, r²SCAN+U ground state and band edges (5 atoms, 256 k-points, spin-polarised): 8 s on 16 vCPUs (AMD EPYC)."]}}